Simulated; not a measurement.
{"formula": "Li2MnS3", "space_group": "C2/m", "property": "effective masses", "method": {"name": "r²SCAN without spin–orbit coupling or phonons, as the bare bands' conductivity masses, averaged over each edge's carriers at 300 K", "program": "The DFT code and BoltzTraP2 26.3.1", "known_error": "We have no test on magnets, whose masses depend strongly on the functional."}, "notes": ["A carrier's mass is the harmonic mean over directions.", "The distance to the next band is the least at one k-point, among the states within 0.1 eV of the edge.", "The moments are held in their order, which a real crystal may have lost at 300 K. Another order, even of nearly the same energy, can halve or double a heavy mass.", "Coordinates of k are in the reciprocal axes of the conventional cell.", "The remaining notes are on the crystal's structure and ground state.", "r²SCAN can choose the wrong magnetic order, or give one to a crystal that really has none."], "caution": "Some of these results are doubtful; see the notes after them.", "values": {"electron_mass_mₑ": 1.4, "electron_masses_by_direction_mₑ": {"at 12° from [101]": 1.0, "along b": 1.3, "at 10° from [10−1]": 2.2}, "electron_density_of_states_mass_mₑ": 2.4, "effective_density_of_conduction_states_at_300_K_per_cm3": 9.4e+19, "conduction_bottom_at": "zone-boundary point k = (0.5, 0.5, 0)", "distance_to_the_next_conduction_band_of_its_spin_eV": 0.06, "hole_mass_mₑ": 0.91, "hole_masses_by_direction_mₑ": {"along b": 0.76, "at 6° from the normal to the bc plane": 0.79, "at 6° from c": 1.4}, "hole_density_of_states_mass_mₑ": 1.4, "effective_density_of_valence_states_at_300_K_per_cm3": 4e+19, "valence_top_at": "zone-boundary point k = (0, 1, 0)", "distance_to_the_next_valence_band_of_its_spin_eV": 0.01}, "structure": {"cell": {"a": 6.092, "b": 10.538, "c": 6.27, "beta": 109.09}, "sites": [["Li", "2a", 0, 0, 0], ["Li", "2d", 0, 0.5, 0.5], ["Li", "4g", 0, 0.3377, 0], ["Mn", "4h", 0, 0.1672, 0.5], ["S", "4i", 0.2129, 0, 0.7271], ["S", "8j", 0.2435, 0.1819, 0.277]], "relaxed_in": "r²SCAN", "starting_structure": "a calculated one, made by putting other elements into a structure from the Materials Project or the Crystallography Open Database and relaxing it with the learned potential PET-OMat"}, "ground_state": {"method": "r²SCAN", "program": "dft", "energy_above_hull_meV_per_atom": 7, "magnetic_order": "antiferromagnetic"}, "notes_on_the_results": {"notes": ["HSE06 puts the valence top at Γ, so the holes' masses may differ from these.", "The remaining notes are on the crystal's structure and ground state.", "Without a U, the gap in r²SCAN of a compound with moments on an open d shell can be several times too narrow."]}, "run_times": {"this_property": ["r²SCAN single point with band energies, 5 runs (12 atoms, 6×6×6 k-mesh, spin-polarised): from 18 s to 55 s (both of those: bands at 320 k-points) on 16 vCPUs, summing to 3.0 min.", "BoltzTraP2, band interpolation and Boltzmann transport (12 atoms, 10 bands, 604 irreducible k-points): 7 s on 4 vCPUs (Intel Xeon).", "Together these used 49 vCPU-minutes."]}}